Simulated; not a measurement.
{"formula": "Tl4Mg3MnF12", "space_group": "Im-3m", "property": "electric field gradients and quadrupole couplings", "method": {"name": "r²SCAN+U (U = 1.7 eV on Mn)", "program": "dft", "known_error": "In our tests on 74 crystals, none a known magnet or with a U, 83 quadrupole couplings lay typically 10% from the measured ones, but small ones can be far off, and in four salts with nearly degenerate d orbitals Fe's Mössbauer splittings were mostly 1.6 to 3 times too large."}, "notes": ["The gradients are for atoms at rest. Vzz is the tensor's principal value of largest size. A coupling is the size of eQVzz/h, for the isotope's tabulated quadrupole moment Q (Stone, IAEA, INDC(NDS)-0833, 2021). A site's number counts its element's sites in the structure's order.", "Spin–orbit coupling is left out, which can move the gradients at and beside Tl. In our tests it moved some heavy elements' by next to nothing, and Bi's in Bi₂Se₃ by over half.", "We haven't compared a gradient at Tl with measurement, so the known error doesn't cover it.", "The gradients are those of the magnetic state, whose order, uneven filling of the orbitals or slight distortion can give a site a gradient or an asymmetry that the structure's symmetry forbids. Where it makes a site's atoms differ, the largest is given. An NQR line leaves out the hyperfine field of that order, which would split it.", "The remaining notes are on the crystal's structure and ground state.", "In our tests on five chlorides and bromides, the gap in r²SCAN with a U was up to 1.5 eV too narrow. We have tested no fluoride, whose gap may be several eV too narrow.", "With spin–orbit coupling a gap in r²SCAN+U is usually too narrow, so it needn't be nearer the real one than the gap without.", "r²SCAN+U can choose the wrong magnetic order, or give one to a crystal that really has none."], "caution": "The crystal's structure or ground state is in some doubt; see the notes after the results.", "structure": {"cell": {"a": 8.241}, "sites": [["Tl", "8c", 0.25, 0.25, 0.25], ["Mg", "6b", 0, 0.5, 0.5], ["Mn", "2a", 0, 0, 0], ["F", "12d", 0.25, 0, 0.5], ["F", "12e", 0.2588, 0, 0]], "relaxed_in": "r²SCAN+U (U = 1.7 eV on Mn)", "starting_structure": "a calculated one from the Alexandria database"}, "values": {"sites": {"Tl": {"Vzz_1e21_V_per_m2": 1.7, "asymmetry": 0.0}, "Mg": {"Vzz_1e21_V_per_m2": -0.72, "asymmetry": 0.0, "Vzz_axis": "along ⟨100⟩ (towards a neighbouring F)", "isotope": "25Mg", "quadrupole_coupling_size_MHz": 3.48, "highest_NQR_line_MHz": 1.04}, "Mn": {"Vzz_1e21_V_per_m2": 0.0}, "F1": {"Vzz_1e21_V_per_m2": 4.64, "asymmetry": 0.0}, "F2": {"Vzz_1e21_V_per_m2": 5.23, "asymmetry": 0.0}}}, "ground_state": {"method": "r²SCAN+U", "program": "dft", "energy_above_hull_meV_per_atom": 2, "magnetic_order": "ferromagnetic", "kind_of_order_is_decided_in_this_method": false}, "notes_on_the_results": {"notes": ["Among the atoms of Mg, Vzz lies along 3 different directions.", "The remaining notes are on the crystal's structure and ground state.", "The magnetic order is undecided, since the lowest states are too close to rank with confidence. The spins lie 7.1 Å or more apart and hardly couple, so they would be paramagnetic at all but the lowest temperatures.", "The gap depends on the order: in r²SCAN+U and on the same k-points, another state, with opposed spins and no net moment, has a gap that is 0.09 eV wider."]}, "run_times": {"this_property": ["r²SCAN+U single point with electric field gradients (20 atoms, 6×6×6 k-mesh, spin-polarised): 37 s on 4 vCPUs (Intel Xeon)."]}}